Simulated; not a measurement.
{"fragment": "CH3CHOH", "formula": "C2H5O", "covered_by": "Cl*, 6 in the cell, or 5.9 a nm²", "face": "Ru(0001)", "about": "Part of a network of reactions for the thermal atomic layer deposition of Ru on itself. The slab was cut from the crystal at rev-vdW-DF2's lattice (a = 2.711, c = 4.276 Å), and is 6.4 Å thick, with its lowest 50% of atoms held. In rev-vdW-DF2's tests of this slab with Cl, CO and an adatom, a finer k-mesh than the energies' moved an energy of adsorption by up to 0.01 eV (0.5%), a wider cell (where the site was the same) by 0.01 eV (0.6%), and more held layers by 0.07 eV (3.3%), where the percentages are of those energies' mean size.", "method": "Plane-wave PAW DFT in our DFT code. rev-vdW-DF2 made the structures and vibrations, from starts that learned potentials proposed, and r²SCAN+rVV10, optB88-vdW and RPBE are single points on those structures. optB88-vdW is close kin to rev-vdW-DF2, so their agreement shows little. RPBE has no dispersion, so it binds large fragments too weakly, to the slab and to each other. A star marks what is adsorbed. Energies are electronic, with no zero-point energy unless they say so. PET-MAD ran with D3 dispersion. The slab is Ru64, with its lowest 32 atoms held, in a cell of 1.02 nm² by 22.5 Å, with a dipole correction. Its k-mesh is 2×2 shifted for structures and 3×3 shifted for energies, which are extrapolated from a Gaussian smearing of 0.2 eV. Each energy had a search for lower electronic states. rev-vdW-DF2's also tested for a magnet, and the other methods have spin only where it found one. In a bond or a structure the slab's atoms are marked (s) and the layer's (l), and z is from the slab's highest atom under the layer alone. Atoms count as bonded within 1.22 times the sum of their covalent radii plus 0.1 Å, and hollows of different stacking aren't told apart. Wavenumbers are with the slab held still, so by the reduced mass the stretch of a bond to one of its atoms is too low, by up to about half where that atom is much the lighter. The layer is held still too, so the stretch of a heavy atom's bond to one of its light atoms can be several times too low. The layer's copies are spectators, and whatever the equation names is added to them. Every structure has that same count, which stay whole on the slab but are arranged anew, and its energy is taken against the layer alone, as its own search arranged it, which needn't be the lowest way. What is added can squeeze the spectators into the rest of a small cell, which can cost more than on a wide face at this coverage. Only a metal atom that is added, bare or in a complex, may bond to spectators, and not if one of its ligands is their like. Any other bond to one counts as another species, and so as another step. Whether such a layer would form, or last at a process's temperature, isn't tested here.", "the_layer_alone_in_rev-vdW-DF2": {"copies_by_their_bonds": {"Cl to 3 Ru": 4, "Cl to 2 Ru": 2}}, "known_errors": ["Against 9 binding energies of H, O and small molecules on Ru, Rh and Ir, derived from measurements, the mean absolute error was 0.33 eV (29% of the mean size) in rev-vdW-DF2, 0.49 (43%) in r²SCAN+rVV10, 0.33 (29%) in optB88-vdW and 0.29 (25%) in RPBE. In rev-vdW-DF2, all of them were too strong. RPBE's error is mostly that of NH₃ and two alkanes, which it binds too weakly or not at all. In rev-vdW-DF2, 7 differences between them of over 0.2 eV (0.61 on average) were 25% off, and 100% had the right sign. So rev-vdW-DF2 missed our pass mark (0.2 eV and 25%, with differences under 50% off and 85% right in sign). Trends between faces are barely tested. No measured case had a halogen, a precursor or a large ligand, or was on Mo or a compound.", "That check is of clean faces. Among spectators only two values were checked, water's binding among O on Ru and CO's barrier to burning among O on Rh (with 0.44 of a layer, against the measured 0.5), and the mean absolute error was 0.18 eV (20% of the mean size) in rev-vdW-DF2, 0.33 (37%) in r²SCAN+rVV10, 0.18 (21%) in optB88-vdW and 0.27 (30%) in RPBE. These are too few for a pass.", "A lower arrangement may exist. A fragment that is no step's reactant has seldom had such a start.", "Of 161 random states and tops on covered faces, a search twice as long from another seed found one lower by over 0.1 eV for 29 (18%), by 1.12 eV at most, and only a higher one for 25. It found one for 1 of the 2 that had none.", "In 14 random cases with no spin in the narrower cells, VASP's r²SCAN+rVV10 gave the saddles' heights over their two ends within 0.008 eV of this program's on average (1.0% of their mean size), and 0.04 eV at worst."], "search": "The learned potential PET-MAD relaxed 72 starts, and then 48 changes to the lowest. Some were set aside, as it bonded to a spectator (16 starts). Another learned potential relaxed the lowest again. DFT relaxed 3 of the proposed structures.", "reaction": "2 CH4(g) + H2O(g) → CH3CHOH* + 2.5 H2(g)", "its_energy_eV": {"covered": {"rev-vdW-DF2": 1.41, "r²SCAN+rVV10": 1.51, "optB88-vdW": 1.29, "RPBE": 2.78, "range": "1.49 eV, 85% of their mean size (0.22 eV without RPBE)", "signs": "agree"}, "clean": {"rev-vdW-DF2": 1.23, "r²SCAN+rVV10": 1.24, "optB88-vdW": 1.26, "RPBE": 2.47}}, "rise_from_the_clean_face_eV": {"rev-vdW-DF2": 0.18, "r²SCAN+rVV10": 0.27, "optB88-vdW": 0.04, "RPBE": 0.31, "range": "0.27 eV, 135% of their mean size (0.23 eV without RPBE)", "signs": "agree"}, "in_rev-vdW-DF2": {"bonded": "C to 1 Ru; O to 1 Ru", "bonded_on_the_clean_face": "C to 2 Ru; H to 1 Ru; O to 1 Ru", "bonds_to_the_slab_Å": {"C5–Ru(s)": [2.17], "O7–Ru(s)": [2.15]}, "own_bonds_Å": {"C1–H2": 1.1, "C1–H3": 1.1, "C1–H4": 1.1, "C1–C5": 1.51, "C5–H6": 1.1, "C5–O7": 1.48, "O7–H8": 1.0}, "bader_charge_e": -0.15, "bader_charges_e": {"C1": 0.03, "H2": 0.02, "H3": 0.01, "H4": 0.02, "C5": 0.21, "H6": 0.02, "O7": -1.04, "H8": 0.58}, "work_function_eV": {"the_layer_alone": 5.26, "with_it": 5.13}, "wavenumbers_cm-1": "128 148 182 206 250 348 416 480 749 779 919 977 1059 1089 1212 1309 1347 1415 1426 2912 2949 2997 3048 3111", "to_the_nearest_spectators_Å": ["H8–Cl(l) 2.07", "H6–Cl(l) 2.70", "H4–Cl(l) 2.73"], "structure_Å": "C1 0.00 0.00 3.14; H2 0.47 -1.00 3.13; H3 -0.42 0.18 4.15; H4 0.78 0.75 2.96; C5 -1.10 0.06 2.11; H6 -1.92 -0.62 2.39; O7 -1.67 1.43 2.08; H8 -2.60 1.47 2.45; Ru(s) -0.60 -0.45 0.06; Ru(s) -1.91 1.83 -0.02; Cl(l) -4.57 2.09 2.37; Cl(l) -4.45 -1.47 1.96; Cl(l) 3.29 0.38 1.95"}, "run_times": ["a search for a fragment's layers with the learned potential PET-MAD (77 atoms): 969 s on 16 vCPUs (AMD EPYC).", "anneals by molecular dynamics, and relaxations with a learned potential, and not DFT (70 atoms): 92 s on one shared H100.", "relaxations with a learned potential, and not DFT, 2 runs (70 to 78 atoms): 1 to 2 s each on one shared H100.", "rev-vdW-DF2 relaxation of a slab in our DFT code, 7 runs (70 to 78 atoms): 33 to 173 s each on 16 vCPUs (AMD EPYC, Intel Xeon).", "rev-vdW-DF2 single point on a slab in our DFT code, with a search for lower electronic states, 3 runs (70 to 78 atoms): 41 to 402 s each on 16 vCPUs (AMD EPYC, Intel Xeon).", "a search for a fragment's poses with the learned potential PET-MAD (72 atoms): 508 s on 16 vCPUs (AMD EPYC).", "a search for a fragment's poses among spectators with the learned potential PET-MAD (78 atoms): 421 s on 16 vCPUs (Intel Xeon).", "r²SCAN+rVV10 single point on a slab in our DFT code, with a search for lower electronic states, 2 runs (70 to 78 atoms): 159 to 206 s each on 16 vCPUs (AMD EPYC, Intel Xeon).", "optB88-vdW single point on a slab in our DFT code, with a search for lower electronic states, 2 runs (70 to 78 atoms): 43 to 49 s each on 16 vCPUs (AMD EPYC).", "RPBE single point on a slab in our DFT code, with a search for lower electronic states, 2 runs (70 to 78 atoms): 26 to 88 s each on 16 vCPUs (AMD EPYC, Intel Xeon).", "rev-vdW-DF2 force constants of an adsorbate by finite differences in our DFT code, 2 runs (78 atoms): 319 to 421 s each on 16 vCPUs (AMD EPYC)."]}